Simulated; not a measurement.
{"formula": "Zr2CoPdCu", "space_group": "P2_1/m", "property": "magnetic ground state among collinear orders", "method": {"name": "r²SCAN", "program": "dft", "known_error": "On metals of V to Ni other than oxides and halides in our tests, it told rightly whether a magnet has a net moment or is an antiferromagnet in 82 of 96, made strong magnets' net moments 14% too large on average, and gave moments to 13 of 22 that have no magnetic order. Its competing phases and elements may have used any of our builds. Put on one zero, their energies agreed within 0.13 meV per atom in nine of ten, but about one magnetic run in fifty ended in another state."}, "notes": ["The moments are spins alone, and a site's is that within a sphere whose radius is about 0.4 of its atom's shortest bond.", "A label such as Zr1 counts that element's sites, in the structure's order.", "r²SCAN puts the magnetic metals Cr, Fe and Co too low in energy beside many of their compounds, so one that has been made can seem unstable, most of all where that element is among its competing phases.", "Plain r²SCAN's moments in the antiferromagnetic metals that we tested were about right where the measured ones are large, but 1 to 2 μB too high where those are about 2 μB or less. Plain r²SCAN also gives moments, small or large, to many metals that have no magnetic order."], "caution": "Some of these results are doubtful; see the notes after them.", "structure": {"cell": {"a": 6.491, "b": 3.87, "c": 7.067, "beta": 110.67}, "sites": [["Zr", "2e", 0.022, 0.25, 0.2031], ["Zr", "2e", 0.6357, 0.25, 0.3727], ["Co", "2e", 0.0781, 0.25, 0.5949], ["Pd", "2e", 0.6785, 0.25, 0.8], ["Cu", "2e", 0.3485, 0.25, 0.9451]], "relaxed_in": "r²SCAN", "starting_structure": "a calculated one from the Alexandria database"}, "values": {"magnetic_order": "antiferromagnetic", "kind_of_order_is_decided_in_this_method": true, "net_moment_μB_per_formula_unit": 0.0, "site_moments_μB": {"Zr1": [0.1, -0.1], "Zr2": [0.1, -0.1], "Co": [0.9, -0.9]}, "list_of_orders": [{"order": "the ground state's order (spins opposed in none of the Co–Co pairs at 2.37 Å, all at 6.38 Å, none at 6.45 Å and all at 6.49 Å)", "energy_meV_per_magnetic_atom": -5.3}, {"order": "spins opposed in none of the Co–Co pairs at 2.37 Å, all at 6.38 Å, all at 6.45 Å and all at 6.49 Å", "energy_meV_per_magnetic_atom": -4.4}, {"order": "parallel spins", "energy_meV_per_magnetic_atom": 0}, {"order": "spins opposed in none of the Co–Co pairs at 2.37 Å, none at 6.38 Å, all at 6.45 Å and none at 6.49 Å", "energy_meV_per_magnetic_atom": 0.1}]}, "ground_state": {"method": "r²SCAN", "program": "dft", "energy_above_hull_meV_per_atom": 105}, "notes_on_the_results": {"notes": ["By their coarse meshes of k-points, the list's energies can be several meV off.", "Spins are parallel out to 5.96 Å, and opposed in all of the Co–Co pairs at 6.38 Å and in none at 6.45 Å. The spins form (102) layers 1.2 to 1.4 Å apart, two up and two down.", "This is the lowest state found from 14 collinear starts. The list's distances and energies, per Co, are from rougher runs with fewer k-points, on the structure relaxed from parallel spins. With the full k-points, and relaxed only where that promised a gain, this state lies 4.5 meV per Co below parallel spins. Relaxing this order promised next to no gain, so its structure is the one to which the parallel start relaxed. The list leaves out further states, from +12.7 up."]}}